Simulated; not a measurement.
{"property": "how strain changes a hop's barrier", "host": "zinc-blende ZnTe", "formula": "ZnTe", "defect": "an interstitial H", "symbol": "H_i", "method": "Plane-wave PAW DFT, in a supercell of 256 sites with one k-point away from Γ, Gaussian smearing of 0.01 eV and no symmetry, at 0 K and without vibrations, dispersion or spin–orbit coupling. The starts are the lowest form and the highest saddle of the lowest path for long-range travel that a search with elastic bands had found in r²SCAN, without strain and with an older build. r²SCAN relaxed the atoms to 0.005 eV/Å without strain, and to 0.01 at each strain of the series. The saddle, to twice those forces, came from a minimum-mode search that tested its curvature and order once but not its ends, and was mostly followed by relaxations across that mode and our own Newton steps along it. HSE06 and PBEsol each moved the atoms again, without strain. Each method has its own lattice and elastic constants, and its cutoff's middle is 570 eV in r²SCAN, 510 eV in HSE06 and 510 eV in PBEsol. Each relaxed cell was searched for lower electronic states. A strained one starts from the unstrained structure and magnetic order, so another form may come lower under strain. Dipoles come from the stress less the perfect supercell's, averaged over the defect's own symmetry. Charged formation energies have Kumagai and Oba's correction, with r²SCAN's static permittivity and its slope in the strain. Their dipoles take the band edge's own slope, in place of the program's estimated offset. A barrier is a plain difference of energies.", "known_error": "This kind missed its check against measurements. The main methods missed five measured migration volumes, all small, by 93% of their mean size on average. Only one was in a host with a gap, germanium, where r²SCAN has the right sign but over twice the size. No saddle's anisotropy was checked. A migration volume can depend on the supercell's size, mostly in oxides and Ge. In r²SCAN a larger supercell changed 13 of 77 migration volumes by over 10% and 0.5 Å³, with a median of 19% among those. Ten of them were among the 32 in oxides, and two among the five in Ge.", "definitions": "Strain and stress are positive in tension. The conventional cell's a lies along x and its b in the plane of x and y, and tensors are listed as xx, yy, zz, yz, xz and xy. The elastic dipole is minus the formation energy's slope in the strain, with the atoms' chemical potentials fixed. The relaxation volume is that energy's slope in the pressure, where 1 Å³ is 6.24 meV/GPa. It's the crystal's change of volume at a fixed number of sites. An atom's listed neighbours are only its nearest, and may leave out bonds that are over about a tenth longer. A charged defect's values depend on where its electrons go, and have the Fermi level tied to the valence band's top unless they name the conduction band. Where a strain splits either edge, dipoles and slopes take its mean. The barrier is the saddle's energy over the lowest form's, which needn't lie beside it, and leaves out the defect's formation. The migration dipole is the saddle's less the mean over the lowest form's orientations, and a positive migration volume means that pressure raises the barrier. Under biaxial strain the crystal is a film on the named plane with a free face, and under uniaxial stress a bar along the named direction with free sides, both by linear elasticity. Slopes are for the printed orientation under each equivalent plane or direction. The series takes at each sign the one that lowers the energy most, as if the defect could turn, and does so for the form and the saddle separately, so it gives the easiest copy of this hop, which needn't be enough for long-range travel. The barrier's slopes hold only while a strain splits the lowest form's orientations by less than kT.", "notes": ["Another form lay within 0.15 eV of the lowest, and could fall below it under strain.", "This charge needn't be the stable one at a given Fermi level."], "host_crystal": {"space_group": "F-43m", "a_b_c_Å": {"r²SCAN": [6.114, 6.114, 6.114], "HSE06": [6.146, 6.146, 6.146], "PBEsol": [6.066, 6.066, 6.066]}, "volume_per_atom_Å3": {"r²SCAN": 28.57, "HSE06": 29.02, "PBEsol": 27.9}, "bulk_modulus_GPa": {"r²SCAN": 50, "HSE06": 48, "PBEsol": 50}, "elastic_constants_in_r²SCAN_GPa": {"C11": 72, "C12": 39, "C44": 34}, "band_gap_eV": {"r²SCAN": 1.8, "HSE06": 2.16, "PBEsol": 1.24}, "gap_under_pressure_meV_per_GPa": {"r²SCAN": 100.9, "HSE06": 109.3, "PBEsol": 94.1}}, "lowest_form": {"charge": -1, "net_spin_μB": 0, "structure_in_r²SCAN": {"point_group_within_0.04_Å": "mm2", "in_words": "One H lies between the sites, with 2 Zn at 1.71 Å. One Zn has 1 H at 1.71 Å, 3 Te at 2.62 to 2.64 Å and 1 Zn at 2.87 Å, and lies 0.87 Å from a site of Zn, which in the perfect crystal has 4 neighbours at a mean 2.65 Å. The host's other largest moves are Zn by 0.87 Å.", "nearest_atoms_Å": ["Zn 0.51 -0.47 0.51", "H -0.51 0.47 -0.51", "Zn -1.52 -0.47 -1.52", "Te 2.63 0.64 -0.57", "Te -0.57 0.64 2.63", "Te -0.51 -2.69 -0.51"]}, "Bader_charges_and_volumes_in_r²SCAN": "H -0.47 e and 7.0 Å³; Zn +0.67 e and 15.5 Å³; the perfect host's Te -0.61 e and 40.1 Å³; the perfect host's Zn +0.61 e and 17.0 Å³", "elastic_dipole_eV": {"r²SCAN": [1.3, 1.8, 1.3, 0.0, -0.8, 0.0], "HSE06": [1.2, 1.7, 1.2, 0.0, -0.8, 0.0], "PBEsol": [0.3, 0.7, 0.3, 0.0, -1.1, 0.0]}, "relaxation_volume_Å3": {"r²SCAN": 4.7, "HSE06": 4.6, "PBEsol": 1.4}, "relaxation_volume_with_the_Fermi_level_at_the_conduction_band_Å3": {"r²SCAN": -11.5, "HSE06": -12.9, "PBEsol": -13.7}}, "saddle": {"charge": -1, "net_spin_μB": 0, "structure_in_r²SCAN": {"point_group_within_0.04_Å": "mm2", "in_words": "One H lies between the sites, with 1 Zn at 1.59 Å. The host's other largest moves are Zn by 0.50 Å, Te by 0.47 Å, Te by 0.47 Å and Zn by 0.37 Å.", "nearest_atoms_Å": ["H 0.00 0.00 0.00", "Zn 0.00 1.59 0.00", "Te -1.85 0.67 -1.85", "Te 1.85 0.67 1.85", "Zn 3.32 2.14 3.32"]}, "Bader_charges_and_volumes_in_r²SCAN": "H -0.42 e and 8.8 Å³", "elastic_dipole_eV": {"r²SCAN": [3.0, -4.5, 3.0, 0.0, 7.5, 0.0], "HSE06": [3.0, -4.2, 3.0, 0.0, 7.1, 0.0], "PBEsol": [2.0, -5.2, 2.0, 0.0, 6.8, 0.0]}, "relaxation_volume_Å3": {"r²SCAN": 1.7, "HSE06": 1.9, "PBEsol": -1.2}, "relaxation_volume_with_the_Fermi_level_at_the_conduction_band_Å3": {"r²SCAN": -14.5, "HSE06": -15.6, "PBEsol": -16.2}}, "hop": {"largest_moves_between_its_ends": "H by (-3.1, 0.2, 3.1) Å, Zn by (-1.2, 0.2, 1.2) Å and Zn by (0.5, -0.6, -0.5) Å", "barrier_eV": {"r²SCAN": 0.98, "HSE06": 0.95, "PBEsol": 0.85}, "migration_dipole_eV": {"r²SCAN": [1.6, -6.0, 1.6, 0.0, 7.5, 0.0], "HSE06": [1.6, -5.6, 1.6, 0.0, 7.1, 0.0], "PBEsol": [1.6, -5.6, 1.6, 0.0, 6.8, 0.0]}, "migration_volume_Å3": {"r²SCAN": -3.0, "HSE06": -2.7, "PBEsol": -2.5}, "slopes_of_the_barrier": {"meV_per_%_of_biaxial_strain": {"(0 0 1), (1 0 0)": {"r²SCAN": 61, "HSE06": 57, "PBEsol": 58}, "(0 1 0)": {"r²SCAN": -97, "HSE06": -92, "PBEsol": -95}}, "meV_per_%_of_strain_under_uniaxial_stress": {"[1 1 0], [1 -1 0], [0 1 1], [0 1 -1]": {"r²SCAN": 30, "HSE06": 28, "PBEsol": 29}, "[1 0 -1]": {"r²SCAN": 27, "HSE06": 27, "PBEsol": 22}, "[1 0 1]": {"r²SCAN": -123, "HSE06": -118, "PBEsol": -116}}}, "classical_rates_with_an_assumed_prefactor_of_1e13_per_s": {"at_400_°C": {"log10_of_hops_per_s": {"r²SCAN": 5.7, "HSE06": 5.9, "PBEsol": 6.6}, "factor_at_1_GPa_of_pressure": {"r²SCAN": 1.4, "HSE06": 1.3, "PBEsol": 1.3}, "range_of_the_methods_in_decades": 1.0}}}, "agreement_of_the_methods": "Each of the defect's volumes and slopes has 3 methods. Of the 10 that aren't close to zero, they differ on the sign of 1 (the volume of the saddle), and their range is a median 13% of the largest size.", "series_in_r²SCAN": {"hydrostatic_pressure": {"volume_change_%": [-1.5, 0.0, 1.5], "pressure_GPa": [0.77, 0.0, -0.72], "lowest_form": {"mean_distance_from_H_to_its_2_nearest_Zn_Å": [1.714, 1.713, 1.71]}, "saddle": {"mean_distance_from_H_to_its_1_nearest_Zn_Å": [1.596, 1.592, 1.587]}, "barrier_eV": [0.963, 0.978, 0.992]}, "biaxial_strain_on_(0 0 1)_unless_another_is_named": {"strain_%": [-2.0, -1.0, 0.0, 1.0, 2.0], "stress_GPa": [-1.47, -0.71, 0.0, 0.66, 1.27], "volume_change_per_unit_strain": 0.91, "lowest_form": {"plane": ["(0 1 0)", "(0 1 0)", null, "(0 0 1)", "(0 0 1)"], "mean_distance_from_H_to_its_2_nearest_Zn_Å": [1.709, 1.712, 1.713, 1.711, 1.708]}, "saddle": {"plane": ["(0 0 1)", "(0 0 1)", null, "(0 1 0)", "(0 1 0)"], "mean_distance_from_H_to_its_1_nearest_Zn_Å": [1.592, 1.592, 1.592, 1.587, 1.582]}, "barrier_eV": [0.859, 0.921, 0.978, 0.885, 0.795]}, "uniaxial_stress_along_[1 1 0]_unless_another_is_named": {"strain_%": [-1.0, 0.0, 1.0], "stress_GPa": [-0.7, 0.0, 0.66], "volume_change_per_unit_strain": 0.45, "lowest_form": {"direction": ["[1 0 1]", null, "[1 0 -1]"], "mean_distance_from_H_to_its_2_nearest_Zn_Å": [1.713, 1.713, 1.715]}, "saddle": {"direction": ["[1 1 0]", null, "[1 0 1]"], "mean_distance_from_H_to_its_1_nearest_Zn_Å": [1.592, 1.592, 1.585]}, "barrier_eV": [0.96, 0.978, 0.859]}}, "run_times": ["r²SCAN relaxation and search for lower states of the perfect supercell, in the DFT code (256 atoms): 479 s on 32 vCPUs (AMD EPYC).", "r²SCAN relaxation and search for lower states, in the DFT code (257 atoms): 508 s on 32 vCPUs (AMD EPYC).", "r²SCAN relaxations and searches for lower states under strain of the perfect supercell, in the DFT code, 6 runs (256 atoms): 1,371 to 3,713 s each on 32 vCPUs (AMD EPYC, Intel Xeon).", "r²SCAN relaxations and searches for lower states under strain, in the DFT code, in which at least one calculation stopped for want of memory (257 atoms): 2,432 s on 32 vCPUs (Intel Xeon).", "r²SCAN relaxations and searches for lower states under strain, in the DFT code (257 atoms): 8,849 s on 32 vCPUs (Intel Xeon).", "r²SCAN saddle search and search for lower states, in the DFT code (257 atoms): 3,720 s on 32 vCPUs (Intel Xeon).", "r²SCAN saddle searches and searches for lower states under strain, in the DFT code (257 atoms): 8,149 s on 32 vCPUs (Intel Xeon).", "HSE06 relaxation and search for lower states of the perfect supercell, in the DFT code (256 atoms): 156 s on one H200.", "HSE06 relaxation and search for lower states, in the DFT code (257 atoms): 178 s on one H100.", "HSE06 saddle search and search for lower states, in the DFT code (257 atoms): 180 s on one H100.", "PBEsol relaxation and search for lower states of the perfect supercell, in the DFT code (256 atoms): 416 s on 32 vCPUs (Intel Xeon).", "PBEsol relaxation and search for lower states, in the DFT code (257 atoms): 525 s on 32 vCPUs (AMD EPYC).", "PBEsol saddle search and search for lower states, in the DFT code (257 atoms): 1,151 s on 32 vCPUs (AMD EPYC 9755)."]}